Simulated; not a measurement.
{"formula": "ZnFe2O4", "space_group": "Fd-3m", "property": "the thermal expansion, the Grüneisen parameter, and the volume and bulk modulus when warm", "method": {"name": "quasi-harmonic phonons, starting from the crystal as relaxed in r²SCAN+U (U = 2.5 eV on Fe)", "program": "The DFT code; the learned potential PET-OMat", "settings": {"functional": "r2SCAN+U", "axes": false}, "run_in": "r²SCAN+U", "by_quantity": ["bulk modulus: r²SCAN+U, Reuss's bound at 300 K", "Grüneisen parameter, linear thermal expansion: r²SCAN+U, quasi-harmonic to first order, at 300 K", "heat capacity: r²SCAN+U, quasi-harmonic to first order, at constant pressure, with the electrons' part, if any, at 300 K", "mean linear thermal expansion: r²SCAN+U, quasi-harmonic to first order"], "in_general": "Phonons at a few wavevectors are calculated with the crystal pulled and pushed, after relaxing it in the chosen functional. Grüneisen's relation gives the expansion, at the volume of 0 K. Further anharmonicity and magnetic disorder are left out. For 50 simple crystals at 300 K, PBEsol and r²SCAN were typically 5–10% off measurement, and one time in ten a quarter off (Adachi, 2009; Corruccini and Gniewek, 1961; others). The DFT code gives the forces and stresses. Our own scripts take the compliance and the phonons by finite differences, and sum over the modes. Learned potentials, on structures that they relaxed, usually guide the choice of wavevectors and swelling.", "caveats": ["Learned potentials only chose its wavevectors and screened its stability.", "This first-order formula was chosen here over the full quasi-harmonic one because it matched measured expansions better, and this crystal may have been among those compared."]}, "caution": "Some of these results are doubtful; see the notes after them.", "values": {"mean_linear_thermal_expansion_at_300_K_by_r²SCAN+U_in_10⁻⁶/K": 6.7, "mean_linear_thermal_expansion_from_300_to_1000_K_by_r²SCAN+U_in_10⁻⁶/K": 8.2, "mean_Grüneisen_parameter_at_300_K_by_r²SCAN+U": 1.21, "thermal_pressure_coefficient_at_300_K_by_r²SCAN+U_in_MPa/K": 3.59, "Reuss_bulk_modulus_at_300_K_by_r²SCAN+U_in_GPa": "177.5 (and 184.5 at 0 K without vibrations)", "heat_capacity_at_constant_pressure_at_300_K_by_r²SCAN+U_in_J/(K·mol_of_atoms)": 19.6, "volume_at_300_K_with_vibrations_by_r²SCAN+U_in_Å³_per_atom": "10.88 (and 10.77 without them)", "mean_linear_thermal_expansion_at_300_K_in_the_full_quasi-harmonic_approximation_by_r²SCAN+U_in_10⁻⁶/K": 6.8, "share_of_the_positive_part_of_the_expansion_at_300_K_that_modes_with_a_negative_Grüneisen_parameter_cancel_by_r²SCAN+U_in_%": 3}, "structure": {"origin_choice": 2, "cell": {"a": 8.449}, "sites": [["Zn", "8a", 0.125, 0.125, 0.125], ["Fe", "16d", 0.5, 0.5, 0.5], ["O", "32e", 0.26, 0.26, 0.26]], "relaxed_in": "r²SCAN+U (U = 2.5 eV on Fe)", "starting_structure": "a measured one from the Crystallography Open Database"}, "notes_on_the_results": {"notes": ["Thermal expansion, quasi-harmonic to first order, in the DFT code with r²SCAN+U. The phonons are frozen waves at one special wavevector, in a supercell of 28 atoms, with the crystal pulled and pushed by up to 0.8%. The wavevectors were chosen by the learned potential PET-OMat, which gives 7.5 × 10⁻⁶/K for the mean coefficient, on a structure that the potential relaxed and DFT didn't. In our tests such a set typically missed a denser one's mean coefficient by 1%, and one time in ten by 4%.", "At 300 K the mean linear coefficient is 6.7 × 10⁻⁶/K. The mean coefficient is 1.8 at 100 K, 4.9 at 200 K, 7.5 at 400 K, 8.0 at 500 K, 8.4 at 700 K, 8.7 at 1000 K and 8.8 at 1300 K, and averages 8.2 from 300 to 1000 K. The modes and the stiffness are kept as at 0 K, so a real crystal's coefficient usually rises further when hot.", "At 300 K the coefficient is the mean Grüneisen parameter, 1.21, times the heat capacity, 2.98 J/(K cm³), over three times the bulk modulus, 179.5 GPa by Reuss's bound, all at the volume that zero-point motion gives at 0 K. The first two multiply to the thermal pressure coefficient, by which the pressure rises at fixed volume: 3.59 MPa/K. The full quasi-harmonic approximation, which lets the crystal soften as it swells and here, as a simplification, takes each frequency as a straight line in the strain, gives 6.8 × 10⁻⁶/K, and in insulators tends to overshoot.", "The lowest third of the modes, at 173 cm⁻¹ on average and with 55% of their kinetic energy on Fe, have a Grüneisen parameter of 0.79, and add 1.8 × 10⁻⁶/K to the mean coefficient. For the middle third (347 cm⁻¹ on average, 70% on O, which may mix unlike modes) those are 1.47 and 2.8, and for the highest (529 cm⁻¹, 93% on O) 1.51 and 2.1. In our test, a finer set of wavevectors typically moved such a parameter by under 0.1, but by up to 0.4, and a frequency by up to 6%. Modes with a negative Grüneisen parameter cancel 3% of what the rest adds.", "Zero-point motion changes the static crystal's volume by +0.74%, and warming to 300 K by a further +0.30%, which makes 10.88 Å³ per atom. That takes the bulk modulus from the static crystal's 184.5 GPa to 177.5. The heat capacity at 300 K is 19.4 J/(K·mol of atoms) at constant volume, and 19.6 at constant pressure.", "The calculated modes' frequencies follow, in cm⁻¹ at the volume of 0 K, with each one's Grüneisen parameter under an even pressure in brackets. At X: 2 × 117 (−0.11), 2 × 117 (−0.42), 2 × 160 (1.44), 160 (1.40), 164 (1.45), 178 (1.01), 178 (1.20), 231 (1.44), 233 (1.42), 2 × 242 (0.73), 2 × 263 (1.57), 326 (1.40), 335 (1.41), 2 × 336 (1.88), 336 (0.90), 338 (0.89), 2 × 370 (1.61), 2 × 375 (1.63), 2 × 420 (1.28), 436 (1.25), 436 (1.28), 2 × 495 (2.08), 2 × 511 (1.95), 516 (1.19), 519 (1.17), 2 × 531 (1.07), 590 (1.58), 598 (1.59), 611 (1.43), 620 (1.44).", "In DFT the crystal is stable at the wavevectors that were calculated, near the volume that zero-point motion gives it, and hasn't been tested elsewhere. It is stable throughout the zone in the learned potential PET-OMat, on a structure that the potential relaxed and DFT didn't. Left out are defects, melting and other changes of phase, and any anharmonicity beyond the modes' shift with strain. The spins keep their order at 0 K, so what its loss does to the volume, which makes Invar and other magnets shrink, is left out too."], "on_the_method": {"caveats": ["The wavevectors were chosen by the learned potential PET-OMat, which gives 7.5 × 10⁻⁶/K for the mean coefficient, on a structure that the potential relaxed and DFT didn't. In our tests such a set typically missed a denser one's mean coefficient by 1%, and one time in ten by 4%.", "For the middle third (347 cm⁻¹ on average, 70% on O, which may mix unlike modes) those are 1.47 and 2.8, and for the highest (529 cm⁻¹, 93% on O) 1.51 and 2.1. In our test, a finer set of wavevectors typically moved such a parameter by under 0.1, but by up to 0.4, and a frequency by up to 6%."]}}, "run_times": {"this_calculation": ["The learned potential PET-OMat, relaxation, and quasi-harmonic phonons in supercells (14-atom unit cell): 77 s on 4 vCPUs (AMD EPYC).", "r²SCAN+U single point, 20 runs (28 atoms, 72 k-points, spin-polarised): 1.9 to 2.9 min each on 4 vCPUs (Intel Xeon), summing to 51 min.", "r²SCAN+U single point, 14 runs (28 atoms, 72 k-points, spin-polarised): 61 s to 5.0 min each on 16 vCPUs, summing to 35 min.", "Together these used 13 vCPU-hours."]}}